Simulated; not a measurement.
{"formula": "CuN2F2", "space_group": "C2/m", "property": "refractive index and optical absorption", "method": {"name": "r²SCAN+rVV10 by independent particles, moved to HSE06's gap, without excitons, local fields, phonons or spin–orbit coupling", "program": "dft", "known_error": "We have no test on magnets, and in our tests on 54 other crystals with direct gaps over 1.2 eV, it missed the refractive index measured below the gap by 3% on average."}, "notes": ["The onsets share the error of HSE06's gap. In our tests on 44 magnetic insulators of 3d metals, HSE06 missed the measured gap, mostly an edge of absorption, by 0.7 eV on average, and was usually too wide.", "The remaining notes are on the crystal's structure and ground state.", "Without a U, the gap in r²SCAN+rVV10 of a compound with moments on an open d shell can be several times too narrow.", "r²SCAN+rVV10 can choose the wrong magnetic order, or give one to a crystal that really has none."], "caution": "Some of these results are doubtful; see the notes after them.", "values": {"refractive_index_at_long_wavelengths": 1.48, "electronic_permittivity": 2.18, "refractive_index_at_589_nm": 1.49, "refractive_index_at_589_nm_by_polarisation": {"nearly perpendicular to the bc plane": 1.44, "along b": 1.5, "at 9° from c": 1.52}, "birefringence_at_long_wavelengths": 0.073, "birefringence_at_589_nm": 0.073, "abbe_number": 66, "onset_of_direct_absorption_at_1_per_μm_eV": 4.98, "onset_above_band_gap_eV": 0.04, "onset_of_direct_absorption_at_10_per_μm_eV": 5.93, "direct_absorption_at_589_nm_per_μm": 0, "efficiency_of_an_ideal_solar_cell_0.5_μm_thick_by_direct_absorption_percent": 0.0}, "structure": {"cell": {"a": 6.167, "b": 2.944, "c": 7.69, "beta": 101.22}, "sites": [["Cu", "2a", 0, 0, 0], ["N", "4i", 0.0214, 0, 0.4343], ["F", "4i", 0.3351, 0, 0.8794]], "relaxed_in": "r²SCAN+rVV10", "starting_structure": "a calculated one from the Alexandria database"}, "ground_state": {"method": "r²SCAN+rVV10", "program": "dft", "energy_above_hull_meV_per_atom": 73, "magnetic_order": "antiferromagnetic"}, "notes_on_the_results": {"notes": ["Every transition is moved up by 3.31 eV, which makes the least direct gap 4.95 eV, as in HSE06. That is also its band gap, to within 0.02 eV.", "The transition across r²SCAN+rVV10's least direct gap is forbidden or nearly so: its Kane energy 2|p|²/m is under 0.01 eV. No transition at that point up to 3.0 eV higher has a mean Kane energy of 1 eV.", "Some polarisation reaches 1 per μm at 4.95 eV, but from 7.24 to 7.68 eV none does, and only at 7.96 eV do they all. The first polarisation lies at 17° from a and the last at 33° from a, 36° apart. In between, the strongest absorption falls back to 0.00 per μm, at 7.45 eV.", "Up to 12 eV, the mean ε₂, smoothed by 0.1 eV, has 6 peaks, of which the lowest in energy and the most prominent are 0.24 at 5.1 eV, 0.44 at 6.0 eV, 1.8 at 8.0 eV and 1.0 at 9.1 eV.", "The shift exceeds the gap that it corrects, so the strength of the absorption near the edge is uncertain. Where that absorption is strong, the index is uncertain too, even at long wavelengths. In a magnet one shift for all transitions is crude, and those within an ion's own shell, which colour many such crystals, are missing. Its magnetic order, with its orbitals, has less symmetry than the given structure, and so adds to any difference between polarisations. Domains, or warmth, would average that part out. Local fields would lower the index and the absorption most for light polarised perpendicular to its layers. In our tests on four layered semiconductors, that index less the one within the layers was 0.2 to 0.6 too high, so a large birefringence may be half the real one, and a small one many times too small or of the wrong sign.", "A weaker band lies below the main absorption, and the onset at 1 per μm may be either's."]}, "run_times": {"this_property": ["HSE06 single point with band energies (20 atoms, 24 k-points, bands at 5 k-points, spin-polarised): 41 s on 16 vCPUs (AMD EPYC).", "r²SCAN+rVV10 single point with independent-particle optics, 2 runs (20 atoms, 200 k-points, spin-polarised): 54 s (1 k-point for the optics, 29 empty bands) and 22 min (60 empty bands, k·p interpolation between the k-points) on 16 vCPUs (AMD EPYC).", "Together these used 6.2 vCPU-hours."]}}